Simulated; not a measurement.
{"formula": "TaAgAu4", "space_group": "P4/mmm", "property": "relaxed structure and formation energy", "method": {"name": "r²SCAN", "program": "dft", "known_error": "On alloys and other crystals with few anions or none in our tests, it missed measured formation enthalpies by 0.05 eV per atom and volumes by 1.5% on average. Its competing phases and elements may have used any of our builds. Put on one zero, their energies agreed within 0.13 meV per atom in nine of ten, but about one magnetic run in fifty ended in another state."}, "notes": ["A learned potential took the relaxation's first steps, and DFT finished it. No distortion of lower symmetry was looked for, except any that an order of spins or orbitals brings, so the crystal may be unstable against one.", "The values with spin–orbit coupling rest on a further run, with no atom moved. All the others leave it out.", "The hull is built from a list of measured and predicted phases of these elements, in the same method. Most of those were relaxed by a learned potential and then loosely by DFT, which in a few left the potential's cell as it was.", "In our tests the cohesive energies of 22 transition metals missed by 0.4 eV per atom on average, and a compound carries its elements' errors in proportion.", "The states at the Fermi level are averaged over about 0.1 eV.", "A label such as Au1 counts that element's sites, in the structure's order.", "The formation energy is relative to bcc Ta, fcc Ag and fcc Au.", "Our list of phases has no other structure of this formula, so none was compared."], "values": {"formation_energy_eV_per_atom": -0.074, "energy_above_hull_meV_per_atom": 14, "cohesive_energy_eV_per_atom": 4.16, "band_gap_eV": 0.0, "states_at_fermi_level_per_eV_per_atom": 0.44, "unenhanced_sommerfeld_coefficient_mJ_per_K2_per_mol_of_atoms": 1.03, "density_g_per_cm3": 17.09, "volume_Å3_per_atom": 17.43, "magnetic_order": "none", "formation_energy_with_spin_orbit_eV_per_atom": -0.083, "band_gap_with_spin_orbit_eV": 0.0, "states_at_fermi_level_with_spin_orbit_per_eV_per_atom": 0.43, "dimensions_of_bonding": 3, "is_polar": false, "nearest_neighbours_Å": {"Ta–Au": 2.85, "Ag–Au": 2.9}, "neighbours": {"Ta": "8 Au at 2.85 Å and 4 Ta at 2.93 Å [cuboctahedron]", "Ag": "8 Au at 2.90 Å and 4 Ag at 2.93 Å [cuboctahedron]", "Au1": "4 Ag at 2.90 Å and 8 Au (4 at 2.93 and 4 at 2.96 Å) [cuboctahedron]", "Au2": "4 Ta at 2.85 Å and 8 Au (4 at 2.93 and 4 at 2.96 Å) [cuboctahedron]"}, "lowest_mixture_of_other_formulas": [{"formula": "AgAu3", "space_group": "Pm-3m", "share_of_atoms": 0.667, "formation_energy_eV_per_atom": -0.06, "structure_is_from": "the Materials Project"}, {"formula": "Ta3Au2", "space_group": "I4/mmm", "share_of_atoms": 0.25, "formation_energy_eV_per_atom": -0.172, "structure_is_by_analogy": true}, {"formula": "TaAu4", "space_group": "I4/mmm", "share_of_atoms": 0.083, "formation_energy_eV_per_atom": -0.062, "structure_is_from": "Alexandria"}], "energy_above_that_mixture_meV_per_atom": 14}, "structure": {"cell": {"a": 2.928, "c": 12.198}, "sites": [["Ta", "1a", 0, 0, 0], ["Ag", "1d", 0.5, 0.5, 0.5], ["Au", "2g", 0, 0, 0.3338], ["Au", "2h", 0.5, 0.5, 0.1609]], "relaxed_in": "r²SCAN", "before_relaxation": {"source": "a calculated one from the Alexandria database", "space_group": "P4/mmm", "cell": {"a": 2.943, "c": 12.416}, "sites": [["Ta", "1a", 0, 0, 0], ["Ag", "1d", 0.5, 0.5, 0.5], ["Au", "2g", 0, 0, 0.3329], ["Au", "2h", 0.5, 0.5, 0.1596]]}}, "notes_on_the_results": {"notes": ["No lower state came from starting with parallel or opposed spins."]}, "run_times": {"relaxation_and_ground_state": ["The learned potential PET-MAD, first guess at the structure, which DFT may not use (6 atoms): 17 s on 4 vCPUs (AMD EPYC).", "r²SCAN single point, 10 runs: from 7 s (6 atoms, 288 k-points, light settings) to 21 s (12 atoms, 144 k-points, spin-polarised, light settings) on 4 vCPUs (AMD EPYC), summing to 2.1 min.", "r²SCAN relaxation (6 atoms, 324 k-points, 6 steps): 16 s on 4 vCPUs (AMD EPYC).", "r²SCAN relaxation (6 atoms, 864 k-points, 4 steps): 11 s on 16 vCPUs (AMD EPYC).", "r²SCAN single point with band energies (6 atoms, 400 k-points, bands at 207 k-points): 25 s on 4 vCPUs (AMD EPYC).", "r²SCAN single point with density of states (6 atoms, 200 k-points, 1,600-point k-mesh for the density of states): 16 s on 4 vCPUs (AMD EPYC).", "r²SCAN+SOC single point with density of states (6 atoms, 200 k-points, 1,600-point k-mesh for the density of states): 17 s on 16 vCPUs (AMD EPYC).", "Together these used 21 vCPU-minutes."]}}